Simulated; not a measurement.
{"formula": "FrZnGaF6", "space_group": "Imma", "property": "relaxed structure and formation energy", "method": {"name": "r²SCAN", "program": "dft", "known_error": "On oxides and halides in our tests, it missed measured formation enthalpies by 0.07 eV per atom and volumes by 1% on average."}, "notes": ["A learned potential took the relaxation's first steps, and DFT finished it. No distortion of lower symmetry was looked for, except any that an order of spins or orbitals brings, so the crystal may be unstable against one.", "The values with spin–orbit coupling rest on a further run, with no atom moved. All the others leave it out.", "The hull is built from a list of measured and predicted phases of these elements, in the same method. Most of those were relaxed by a learned potential and then loosely by DFT, which in a few left the potential's cell as it was.", "A label such as F1 counts that element's sites, in the structure's order.", "Our list of phases has no other structure of this formula, so none was compared.", "Nearly all the compounds of Fr from which the hull is built are copies of like elements' compounds, so a missing competing phase is likelier than usual.", "Francium has no stable isotope, so this crystal is radioactive.", "The gap of a halide in r²SCAN is typically 25 to 35% too narrow, by our tests."], "structure": {"cell": {"a": 7.298, "b": 7.343, "c": 10.382}, "sites": [["Fr", "4e", 0, 0.25, 0.6231], ["Zn", "4c", 0.25, 0.25, 0.25], ["Ga", "4a", 0, 0, 0], ["F", "4e", 0, 0.25, 0.3225], ["F", "4e", 0, 0.25, 0.9422], ["F", "16j", 0.1835, 0.0479, 0.1215]], "relaxed_in": "r²SCAN", "before_relaxation": {"source": "a guess, made by putting other elements into another crystal's structure, with its cell estimated from like compounds, by learned potentials and a fit to DFT's volumes", "space_group": "Imma", "cell": {"a": 7.309, "b": 7.386, "c": 10.447}, "sites": [["Fr", "4e", 0, 0.25, 0.6221], ["Zn", "4c", 0.25, 0.25, 0.25], ["Ga", "4a", 0, 0, 0], ["F", "4e", 0, 0.25, 0.3238], ["F", "4e", 0, 0.25, 0.9418], ["F", "16j", 0.185, 0.0457, 0.1218]]}}, "values": {"formation_energy_eV_per_atom": -2.898, "energy_above_hull_meV_per_atom": 0, "band_gap_eV": 4.69, "gap_is_direct": true, "least_direct_gap_eV": 4.69, "density_g_per_cm3": 5.64, "volume_Å3_per_atom": 15.45, "magnetic_order": "none", "formation_energy_with_spin_orbit_eV_per_atom": -2.897, "band_gap_with_spin_orbit_eV": 4.69, "least_direct_gap_with_spin_orbit_eV": 4.69, "dimensions_of_bonding": 3, "is_polar": false, "nearest_neighbours_Å": {"Ga–F": 1.87, "Zn–F": 1.97, "Fr–F": 3.12}, "neighbours": {"Fr": "18 F at 3.12 to 3.74 Å", "Zn": "6 F (2 at 1.97 and 4 at 2.05 Å) [ZnF₆ octahedron]", "Ga": "6 F (4 at 1.87 and 2 at 1.93 Å) [GaF₆ octahedron]", "F1": "2 Zn at 1.97 Å (135° apart) and 1 Fr at 3.12 Å", "F2": "2 Ga at 1.93 Å (144° apart) and 1 Fr at 3.31 Å", "F3": "1 Ga at 1.87 Å, 1 Zn at 2.05 Å (Ga–F–Zn 138°) and 3 Fr (1 at 3.18, 1 at 3.69 and 1 at 3.74 Å)"}, "shortest_distances_of_other_pairs_Å": {"Zn–Zn": 3.65, "Zn–Ga": 3.67, "Ga–Ga": 3.67}, "lowest_mixture_of_other_formulas": [{"formula": "FrGaF4", "space_group": "P-62m", "share_of_atoms": 0.667, "formation_energy_eV_per_atom": -2.993, "structure_is_by_analogy": true}, {"formula": "ZnF2", "space_group": "P4_2/mnm", "share_of_atoms": 0.333, "formation_energy_eV_per_atom": -2.591, "structure_is_from": "the Materials Project"}], "energy_above_that_mixture_meV_per_atom": -39}, "notes_on_the_results": {"notes": ["Through its 6 F, Zn shares corners with 2 Zn (Zn–F–Zn 135°) and 4 Ga. Through its 6 F, Ga shares corners with 4 Zn and 2 Ga (Ga–F–Ga 144°). That count leaves out Fr.", "The formation energy is relative to bcc Fr (a calculated form, as the solid has never been made), hcp Zn, α-Ga and F₂ molecules.", "The relaxed crystal is itself among the listed phases, one built by analogy with a form of CsZnGaF₆.", "No moments survive from a start with parallel spins.", "The band gap is direct, at Γ."]}, "run_times": {"relaxation_and_ground_state": ["The learned potential PET-MAD, first guess at the structure, which DFT may not use (18 atoms): 16 s on 4 vCPUs (AMD EPYC).", "r²SCAN single point, 3 runs (18 atoms): from 21 s (3×3×3 k-mesh) to 54 s (48 k-points, spin-polarised) on 4 vCPUs (Intel Xeon), summing to 1.8 min.", "r²SCAN relaxation (18 atoms, 48 k-points, 7 steps): 22 s on 16 vCPUs (AMD EPYC).", "r²SCAN single point with band energies (18 atoms, 45 k-points, bands at 54 k-points): 11 s on 16 vCPUs (Intel Xeon).", "r²SCAN single point with band energies (18 atoms, 45 k-points, bands at 4 k-points): 35 s on 4 vCPUs (Intel Xeon).", "r²SCAN+SOC single point with band energies (18 atoms, 3×3×3 k-mesh, bands at 9 k-points): 77 s on 16 vCPUs (Intel Xeon).", "Together these used 40 vCPU-minutes."]}}